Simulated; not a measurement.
{"subject": "A step of wet etching: the In–P bond of In(OH)₂(H₂O)–PH₂, attacked in water by H₂O₂, as an oxidant, with 1 further water molecule", "context": "The cluster is a free molecule that stands for one site of InP, with no lattice to hold it. A metal starts with at most four neighbours here, fewer than it has in many solids, and so may react far more easily than its film. Its levels include its uptake of water, which is taken to be fast, so they aren't like for like with a nonmetal's. It can take up only the case's own few waters, which it shares with any second metal, so it may still have too few. The etchant is met in peroxide baths. Clusters and etchants are crossed systematically, so this needn't be a workable etch, and one step's rate isn't a film's etch rate.", "cluster_smiles": "[OH][In:1]([OH])(<-[OH2])[PH2:2]", "etchant_smiles": "[OH:3][OH:4]", "numbered_atoms": "1 is the centre, 2 leaves it, and 3 or an atom like it attacks, and parts from 4. Protons on N, O, S and halogens are free to move, so the names are of the starting forms.", "total_charge": 0, "method": {"search": "A learned potential (OrbMol-v2), with a correction for the solvent that we fitted to DFT, searched at random for the complexes, intermediates and saddles, with protons passing directly or by way of the other molecules. It kept only paths on which the named etchant breaks the named bond, though a water may bind the centre too, and which leave the cluster's other bonds whole. So an attack by another of the molecules, on another bond or on a capping group may be faster. Most of that search ran on a quicker network that we taught to copy the potential, which then refined the lowest. A second search tried more of the waters on each metal, and other ways of sharing them and their protons, at the minima and saddles of the likelier paths, and a third did so again at those that then seemed to decide the barrier. DFT converged those that seemed clearly lower, and ωB97M-V chose among them. B3LYP-D4 binds each of a metal's ligands about 10 kJ/mol more weakly than ωB97M-V. That, and its liking for H₃O⁺, were then allowed for in choosing those forms, the paths and the side wells. A further search sought only a 1,2-shift, in which the oxidant's O binds one end of the bond, and the other end moves on to it as the oxidant splits. All structures are closed shells, so no path by way of radicals, or of the solid's own electrons and holes, was searched.", "structures_and_vibrations": "B3LYP-D4 in PySCF, in a C-PCM continuum of water with SMD's radii (but at least 2 Å for metals), then converged the lowest candidates, followed each saddle downhill to both its ends by relaxations in short steps, and gave the vibrations, by differences of its forces. Its basis is def2-SVP on H to F, and def2-TZVP on heavier atoms without the main groups' f functions, with diffuse functions on N, chalcogens and halogens. Every structure, vibration and energy here is from DFT or beyond. ", "energies": "Final energies are single points by PySCF, in the def2-TZVPD basis with density fitting, in SMD's continuum of water at 25 °C, with SMD18's radii for Br and I and at least 2 Å for each metal. Elements past Kr have def2's scalar-relativistic core potentials, and there is no other relativity, no spin–orbit coupling and no counterpoise correction. The second continuum is C-PCM, with 1.2 times the van der Waals radii (1.32 Å for H, and at least 2.4 Å for metals) and no surface tensions. The values in a vacuum are on the same structures. There most ions with two or more negative charges don't bind their last electrons, which only the basis holds in. CCSD(T) is a composite estimate of its basis limit in a vacuum, with ωB97M-V's solvation energy added: Hartree–Fock in quadruple zeta, MP2's correlation extrapolated from triple and quadruple zeta (both by PySCF), and Psi4's DLPNO-CCSD(T) less its local MP2 in triple zeta, with its normal cut-offs, but for a tight one on pairs and looser ones on triples. The bases are jun-cc-pV(n+d)Z for H, B to F and Al to Cl, cc-pwCVnZ for the d block, and aug-cc-pwCVnZ less its highest diffuse shell for the heavier p block, with core potentials from Cu on. The d block's outer cores and the heavier p block's d shells are correlated, and other cores are frozen. On 14 small reactions of ours, the local approximation was 0.014 eV (0.6% of their mean size) from canonical CCSD(T) on average, and at most 0.04 eV (3%), and bound every complex a little too weakly.", "charges_and_bond_orders": "Charges, Wiberg's bond orders (both in intrinsic atomic orbitals) and frontier levels are ωB97M-V's in SMD. Atoms are numbered by their lines in that point's own structure, and angles are in degrees.", "free_energies": "A free energy adds to each method's energy the zero-point and thermal terms of a rigid rotor and harmonic oscillator, with Grimme's free-rotor entropy for soft modes, at 1 mol/L. Each state is the lowest arrangement that was found for it, with no symmetry number or entropy of conformers, so values are for one bond. Changes of conformer and of hydrogen bonds, the moves of protons away from an intermediate's centre or within the reactants' and products' complexes, and a metal's uptake of water are all taken to be fast.", "barriers_and_rates": "The barrier is the largest rise in free energy along the path, from the separate reactants, their complex, or any intermediate that is reached before that rise's top. B3LYP-D4, with estimated thermal terms, judges which minima off the path are so reached. But where such a minimum seemed deep enough to raise the barrier, and its way in lay within about 30 kJ/mol of that top, ωB97M-V at 25 °C settles it for all methods. Every method's barrier is along the path that is lowest by ωB97M-V, which needn't be its own lowest. Rates are Eyring's, with no tunnelling or recrossing. The continuum is that of pure water at 25 °C at every temperature, which is a rough stand-in for a hot or concentrated bath, and its own entropy is counted in the energy. Bringing molecules together costs a gas's entropy here, so a barrier from the separate reactants probably grows too fast with temperature, by roughly 15 kJ/mol in 100 K, and these rates give no reliable activation energy."}, "known_errors": "These calculations missed their check against measurements, in every method. On 31 measured rates of molecules in water, ωB97M-V's barriers are 13 kJ/mol (17%) off on average, which is over a hundredfold in rate. It orders 49 of 53 clearly different pairs of molecules' rates rightly, but its differences are about as far off as the measured ones are large. Against 19 etch rates of Si, Ge and their compounds, each taken as one site's barrier, it's 27 kJ/mol (30%) off, and orders only 16 of 21 clear pairs rightly, so it doesn't predict selectivities. Its 22 activation energies are 30 kJ/mol (51%) too low on average. No molecule tested an oxidation, fluoride's attack on Si, or any bond of Si or Ge but Si–O, and nothing tested HfO₂, ZrO₂, a low-k film or any III–V compound but AlN. For metals, ωB97M-V's barriers are 15 kJ/mol (29%) too low on average for eight exchanges on dissolved Al and Ga. Against nine etch rates of metals' oxides they are 44 (54%) too low, and order only 8 of 14 clear pairs rightly. In our oxidations by peroxides, ωB97M-V is on average 14 kJ/mol (about 12% of the barrier) above CCSD(T) at 100 highest saddles whose O–O is over 1.7 Å, by up to 49, but on average level with it at 292 shorter ones. So a barrier with a long O–O is probably too high, and its choice between two mechanisms with unlike O–O lengths is unreliable. The products' complex is the lowest oxidised form that was found, which may lie further steps beyond the last saddle. In our own tests, three new searches in place of the one, with an earlier and less thorough way of following them up, moved 102 barriers by 4 kJ/mol (6%) on average, 13 of them by over 10, and by at most 26. Converging and vibrating the structures again in a triple-zeta basis on every atom moved 21 smaller cases' barriers by 1.2 kJ/mol (1.4%) on average, and by at most 4. The forces leave out the grid's response. Adding it, on a finer grid, moved 34 structures' free energies by 0.3 kJ/mol on average (0.4% of a typical barrier), and by at most 3.", "separate_reactants": {"about": "The zero of every level is the cluster alone at 1 mol/L, and the etchant together with its waters at 1 mol/L, each in the continuum. Its metal has taken up no more water there, so the other levels include any that it then binds.", "cluster": {"centre": "In2", "centre's_charge": 1.38, "centre's_neighbours": [{"atoms": "In2–P5", "group": "PH₂, which leaves", "length_ang": 2.504, "bond_order": 0.9, "charge": -0.27}, {"atoms": "In2–O1", "group": "OH", "length_ang": 2.073, "bond_order": 0.56, "charge": -1.01, "hydrogen_bonds_accepted": 0, "angle_from_the_leaving_atom": 126}, {"atoms": "In2–O3", "group": "OH", "length_ang": 2.071, "bond_order": 0.56, "charge": -1.01, "hydrogen_bonds_accepted": 0, "angle_from_the_leaving_atom": 129}, {"atoms": "In2–O4", "group": "OH₂", "length_ang": 2.327, "bond_order": 0.24, "charge": -0.73, "hydrogen_bonds_accepted": 0, "angle_from_the_leaving_atom": 102}], "highest_filled_eV": -9.118, "lowest_empty_eV": 0.24}, "etchant_with_its_waters": {"molecules": "H₂O₂ + H₂O", "highest_filled_eV": -10.835}}, "mechanism": "oxidation in several steps", "lowest_path_found": [{"point": "the reactants' complex", "molecules": "InH₆PO₃ + H₂O₂ + H₂O", "free_energy_at_25_C_kJ_per_mol": {"ωB97M-V": -0.2, "PBE0-D3(BJ)": -9.4, "r²SCAN-D4": -12.5, "LC-ωPBE-D3(BJ)": 0.3, "CCSD(T)": 4.4, "ωB97M-V in C-PCM": -9.2}, "energy_without_thermal_terms_by_ωB97M-V_kJ_per_mol": -65.9, "centre": "In2", "centre's_charge": 1.38, "centre's_neighbours": [{"atoms": "In2–P5", "group": "PH₂, which leaves", "length_ang": 2.498, "bond_order": 0.94, "charge": -0.24}, {"atoms": "In2–O1", "group": "OH", "length_ang": 2.085, "bond_order": 0.52, "charge": -0.94, "hydrogen_bonds_accepted": 1, "angle_from_the_leaving_atom": 126}, {"atoms": "In2–O3", "group": "OH₂", "length_ang": 2.269, "bond_order": 0.28, "charge": -0.74, "hydrogen_bonds_accepted": 0, "angle_from_the_leaving_atom": 107}, {"atoms": "In2–O4", "group": "OH", "length_ang": 2.089, "bond_order": 0.51, "charge": -0.94, "hydrogen_bonds_accepted": 1, "angle_from_the_leaving_atom": 129}]}, {"point": "saddle 1", "what": "Between the two ends of its descents, P5–O7 forms, O6–O7 breaks and H16 moves from O7 to O6.", "unstable_mode_per_cm": "514i", "that_mode_mostly_changes": ["O6–O7", "P5–O7"], "free_energy_at_25_C_kJ_per_mol": {"ωB97M-V": 121.9, "PBE0-D3(BJ)": 100.3, "r²SCAN-D4": 61.2, "LC-ωPBE-D3(BJ)": 141.9, "CCSD(T)": 99.5, "ωB97M-V in C-PCM": 118.2}, "energy_without_thermal_terms_by_ωB97M-V_kJ_per_mol": 84.5, "centre": "In2", "centre's_charge": 1.37, "centre's_neighbours": [{"atoms": "In2–P5", "group": "PH₂(O), which leaves", "length_ang": 2.536, "bond_order": 0.78, "charge": -0.07}, {"atoms": "In2–O1", "group": "OH", "length_ang": 2.069, "bond_order": 0.56, "charge": -1.02, "hydrogen_bonds_accepted": 0, "angle_from_the_leaving_atom": 129}, {"atoms": "In2–O3", "group": "OH", "length_ang": 2.075, "bond_order": 0.55, "charge": -1.01, "hydrogen_bonds_accepted": 0, "angle_from_the_leaving_atom": 128}, {"atoms": "In2–O4", "group": "OH₂", "length_ang": 2.426, "bond_order": 0.2, "charge": -0.73, "hydrogen_bonds_accepted": 0, "angle_from_the_leaving_atom": 90}, {"atoms": "In2–O8", "group": "OH₂", "length_ang": 2.427, "bond_order": 0.2, "charge": -0.73, "hydrogen_bonds_accepted": 0, "angle_from_the_leaving_atom": 91}], "other_changing_bonds": [{"atoms": "P5–O7", "length_ang": 2.279, "bond_order": 0.31}, {"atoms": "O6–O7", "length_ang": 1.746, "bond_order": 0.71}]}, {"point": "intermediate 1", "what": "an intermediate with the bond whole, and no new group other than water on the metal, after the oxidant has split", "molecules": "InH₆PO₄ + 2 H₂O", "free_energy_at_25_C_kJ_per_mol": {"ωB97M-V": -307.3, "PBE0-D3(BJ)": -316.1, "r²SCAN-D4": -322.1, "LC-ωPBE-D3(BJ)": -321.5, "CCSD(T)": -315.4, "ωB97M-V in C-PCM": -309.7}, "energy_without_thermal_terms_by_ωB97M-V_kJ_per_mol": -375.4, "centre": "In2", "centre's_charge": 1.41, "centre's_neighbours": [{"atoms": "In2–P5", "group": "PH₂(O), which leaves", "length_ang": 2.546, "bond_order": 0.72, "charge": 0.89}, {"atoms": "In2–O1", "group": "OH", "length_ang": 2.059, "bond_order": 0.59, "charge": -1.0, "hydrogen_bonds_accepted": 0, "angle_from_the_leaving_atom": 124}, {"atoms": "In2–O3", "group": "OH", "length_ang": 2.085, "bond_order": 0.53, "charge": -0.96, "hydrogen_bonds_accepted": 1, "angle_from_the_leaving_atom": 119}, {"atoms": "In2–O4", "group": "OH₂", "length_ang": 2.22, "bond_order": 0.32, "charge": -0.77, "hydrogen_bonds_accepted": 0, "angle_from_the_leaving_atom": 105}]}, {"point": "saddle 2", "what": "Between the two ends of its descents, In2–O6 forms.", "unstable_mode_per_cm": "56i", "that_mode_mostly_changes": ["In2–O6"], "free_energy_at_25_C_kJ_per_mol": {"ωB97M-V": -301.0, "PBE0-D3(BJ)": -304.8, "r²SCAN-D4": -313.6, "LC-ωPBE-D3(BJ)": -314.4, "CCSD(T)": -307.5, "ωB97M-V in C-PCM": -305.2}, "energy_without_thermal_terms_by_ωB97M-V_kJ_per_mol": -365.1, "centre": "In2", "centre's_charge": 1.38, "centre's_neighbours": [{"atoms": "In2–P5", "group": "PH₂(O), which leaves", "length_ang": 2.537, "bond_order": 0.72, "charge": 0.89}, {"atoms": "In2–O1", "group": "OH", "length_ang": 2.061, "bond_order": 0.58, "charge": -1.0, "hydrogen_bonds_accepted": 0, "angle_from_the_leaving_atom": 124}, {"atoms": "In2–O3", "group": "OH₂", "length_ang": 2.256, "bond_order": 0.29, "charge": -0.75, "hydrogen_bonds_accepted": 0, "angle_from_the_leaving_atom": 103}, {"atoms": "In2–O6", "group": "OH₂", "length_ang": 2.822, "bond_order": 0.1, "charge": -0.79, "hydrogen_bonds_accepted": 0, "angle_from_the_leaving_atom": 80}, {"atoms": "In2–O8", "group": "OH", "length_ang": 2.08, "bond_order": 0.54, "charge": -0.99, "hydrogen_bonds_accepted": 1, "angle_from_the_leaving_atom": 119}]}, {"point": "intermediate 2", "what": "an intermediate with the bond whole, after the oxidant has split", "molecules": "InH₈PO₅ + H₂O", "free_energy_at_25_C_kJ_per_mol": {"ωB97M-V": -310.5, "PBE0-D3(BJ)": -311.6, "r²SCAN-D4": -323.4, "LC-ωPBE-D3(BJ)": -321.9, "CCSD(T)": -316.5, "ωB97M-V in C-PCM": -317.9}, "energy_without_thermal_terms_by_ωB97M-V_kJ_per_mol": -377.4, "centre": "In2", "centre's_charge": 1.38, "centre's_neighbours": [{"atoms": "In2–P5", "group": "PH₂(O), which leaves", "length_ang": 2.544, "bond_order": 0.69, "charge": 0.86}, {"atoms": "In2–O1", "group": "OH", "length_ang": 2.065, "bond_order": 0.58, "charge": -1.01, "hydrogen_bonds_accepted": 0, "angle_from_the_leaving_atom": 128}, {"atoms": "In2–O3", "group": "OH₂", "length_ang": 2.46, "bond_order": 0.2, "charge": -0.75, "hydrogen_bonds_accepted": 0, "angle_from_the_leaving_atom": 79}, {"atoms": "In2–O4", "group": "OH", "length_ang": 2.087, "bond_order": 0.51, "charge": -0.95, "hydrogen_bonds_accepted": 1, "angle_from_the_leaving_atom": 123}, {"atoms": "In2–O7", "group": "OH₂", "length_ang": 2.331, "bond_order": 0.25, "charge": -0.75, "hydrogen_bonds_accepted": 0, "angle_from_the_leaving_atom": 98}]}, {"point": "saddle 3", "what": "Between the two ends of its descents, H11 moves from O1 to O7 and H18 moves from O6 to O1.", "unstable_mode_per_cm": "813i", "that_mode_mostly_changes": ["O1–H11", "O7–H11"], "free_energy_at_25_C_kJ_per_mol": {"ωB97M-V": -290.0, "PBE0-D3(BJ)": -293.9, "r²SCAN-D4": -308.3, "LC-ωPBE-D3(BJ)": -306.6, "CCSD(T)": -291.6, "ωB97M-V in C-PCM": -298.1}, "energy_without_thermal_terms_by_ωB97M-V_kJ_per_mol": -338.1, "note": "By ωB97M-V, with the thermal terms, it lies under a neighbouring minimum, and so is no barrier from that side.", "centre": "In2", "centre's_charge": 1.42, "centre's_neighbours": [{"atoms": "In2–P5", "group": "PH₂(O), which leaves", "length_ang": 2.587, "bond_order": 0.6, "charge": 0.79}, {"atoms": "In2–O3", "group": "OH", "length_ang": 2.078, "bond_order": 0.56, "charge": -1.01, "hydrogen_bonds_accepted": 0, "angle_from_the_leaving_atom": 118}, {"atoms": "In2–O4", "group": "OH₂", "length_ang": 2.49, "bond_order": 0.17, "charge": -0.74, "hydrogen_bonds_accepted": 0, "angle_from_the_leaving_atom": 77}, {"atoms": "In2–O6", "group": "OH", "length_ang": 2.163, "bond_order": 0.41, "charge": -0.91, "hydrogen_bonds_accepted": 1, "angle_from_the_leaving_atom": 100}, {"atoms": "In2–O8", "group": "OH", "length_ang": 2.077, "bond_order": 0.56, "charge": -1.02, "hydrogen_bonds_accepted": 0, "angle_from_the_leaving_atom": 116}], "other_changing_bonds": [{"atoms": "O1–H11", "length_ang": 1.233, "bond_order": 0.39}, {"atoms": "O1–H18", "length_ang": 1.08, "bond_order": 0.57}, {"atoms": "O6–H18", "length_ang": 1.397, "bond_order": 0.27}, {"atoms": "O7–H11", "length_ang": 1.182, "bond_order": 0.45}]}, {"point": "intermediate 3", "what": "an intermediate with the bond whole, after the oxidant has split", "molecules": "InH₈PO₅ + H₂O", "free_energy_at_25_C_kJ_per_mol": {"ωB97M-V": -289.8, "PBE0-D3(BJ)": -287.4, "r²SCAN-D4": -298.5, "LC-ωPBE-D3(BJ)": -302.6, "CCSD(T)": -293.1, "ωB97M-V in C-PCM": -299.6}, "energy_without_thermal_terms_by_ωB97M-V_kJ_per_mol": -346.3, "centre": "In2", "centre's_charge": 1.44, "centre's_neighbours": [{"atoms": "In2–P5", "group": "PH₂(O), which leaves", "length_ang": 2.604, "bond_order": 0.57, "charge": 0.76}, {"atoms": "In2–O3", "group": "OH", "length_ang": 2.075, "bond_order": 0.56, "charge": -1.01, "hydrogen_bonds_accepted": 0, "angle_from_the_leaving_atom": 116}, {"atoms": "In2–O4", "group": "OH₂", "length_ang": 2.527, "bond_order": 0.15, "charge": -0.74, "hydrogen_bonds_accepted": 0, "angle_from_the_leaving_atom": 71}, {"atoms": "In2–O6", "group": "OH", "length_ang": 2.13, "bond_order": 0.46, "charge": -0.94, "hydrogen_bonds_accepted": 1, "angle_from_the_leaving_atom": 102}, {"atoms": "In2–O8", "group": "OH", "length_ang": 2.076, "bond_order": 0.56, "charge": -1.01, "hydrogen_bonds_accepted": 0, "angle_from_the_leaving_atom": 113}]}, {"point": "saddle 4", "what": "Between the two ends of its descents, In2–P5 breaks.", "unstable_mode_per_cm": "55i", "that_mode_mostly_changes": ["In2–P5"], "free_energy_at_25_C_kJ_per_mol": {"ωB97M-V": -279.3, "PBE0-D3(BJ)": -261.8, "r²SCAN-D4": -278.6, "LC-ωPBE-D3(BJ)": -280.6, "CCSD(T)": -281.1, "ωB97M-V in C-PCM": -287.3}, "energy_without_thermal_terms_by_ωB97M-V_kJ_per_mol": -337.6, "centre": "In2", "centre's_charge": 1.52, "centre's_neighbours": [{"atoms": "In2–P5", "group": "PH₂(O), which leaves", "length_ang": 3.251, "bond_order": 0.22, "charge": 0.6}, {"atoms": "In2–O1", "group": "OH₂", "length_ang": 2.339, "bond_order": 0.23, "charge": -0.72, "hydrogen_bonds_accepted": 0, "angle_from_the_leaving_atom": 79}, {"atoms": "In2–O3", "group": "OH", "length_ang": 2.078, "bond_order": 0.55, "charge": -1.02, "hydrogen_bonds_accepted": 0, "angle_from_the_leaving_atom": 171}, {"atoms": "In2–O4", "group": "OH", "length_ang": 2.096, "bond_order": 0.49, "charge": -0.93, "hydrogen_bonds_accepted": 1, "angle_from_the_leaving_atom": 70}, {"atoms": "In2–O7", "group": "OH", "length_ang": 2.064, "bond_order": 0.57, "charge": -1.01, "hydrogen_bonds_accepted": 0, "angle_from_the_leaving_atom": 83}, {"atoms": "In2–O8", "group": "OH₂", "length_ang": 2.346, "bond_order": 0.23, "charge": -0.72, "hydrogen_bonds_accepted": 0, "angle_from_the_leaving_atom": 86}]}, {"point": "the products' complex", "molecules": "InH₈PO₅ + H₂O", "free_energy_at_25_C_kJ_per_mol": {"ωB97M-V": -308.2, "PBE0-D3(BJ)": -291.9, "r²SCAN-D4": -306.3, "LC-ωPBE-D3(BJ)": -307.7, "CCSD(T)": -313.7, "ωB97M-V in C-PCM": -312.1}, "energy_without_thermal_terms_by_ωB97M-V_kJ_per_mol": -368.9, "centre": "In2", "centre's_charge": 1.59, "centre's_neighbours": [{"atoms": "In2–P5", "group": "PH₂(O), which leaves", "length_ang": 3.42, "bond_order": 0.06, "charge": 0.55}, {"atoms": "In2–O1", "group": "OH", "length_ang": 2.057, "bond_order": 0.59, "charge": -1.0, "hydrogen_bonds_accepted": 0}, {"atoms": "In2–O3", "group": "OH₂", "length_ang": 2.338, "bond_order": 0.24, "charge": -0.72, "hydrogen_bonds_accepted": 0}, {"atoms": "In2–O4", "group": "OH", "length_ang": 2.055, "bond_order": 0.59, "charge": -1.0, "hydrogen_bonds_accepted": 0}, {"atoms": "In2–O6", "group": "OH₂", "length_ang": 2.297, "bond_order": 0.27, "charge": -0.74, "hydrogen_bonds_accepted": 0}, {"atoms": "In2–O7", "group": "O(P)", "length_ang": 2.106, "bond_order": 0.45, "charge": -0.99, "hydrogen_bonds_accepted": 1}]}], "barrier": {"at_25_C_kJ_per_mol": {"ωB97M-V": 122.1, "PBE0-D3(BJ)": 109.8, "r²SCAN-D4": 73.7, "LC-ωPBE-D3(BJ)": 141.9, "CCSD(T)": 99.5, "ωB97M-V in C-PCM": 127.4}, "range_over_the_methods_kJ_per_mol": 68.2, "that_range_as_percent_of_ωB97M-V's_barrier": 56, "by_ωB97M-V_it_runs": "from the reactants' complex to saddle 1", "its_parts_by_ωB97M-V_kJ_per_mol": {"energy_in_a_vacuum": 201.1, "the_continuum": -50.7, "zero_point_energy": -15.9, "thermal_enthalpy": 9.1, "minus_T_times_entropy": -21.4}, "the_same_rise_by_the_structures'_B3LYP-D4_kJ_per_mol": 100.7}, "rates": [{"celsius": 25, "barrier_by_ωB97M-V_kJ_per_mol": 122.1, "log10_of_the_rate_per_second_with_1_mol_per_L_of_etchant": {"ωB97M-V": -8.6, "PBE0-D3(BJ)": -6.4, "r²SCAN-D4": -0.1, "LC-ωPBE-D3(BJ)": -12.1, "CCSD(T)": -4.6, "ωB97M-V in C-PCM": -9.5}}, {"celsius": 80, "barrier_by_ωB97M-V_kJ_per_mol": 129.5, "log10_of_the_rate_per_second_with_1_mol_per_L_of_etchant": {"ωB97M-V": -6.3, "PBE0-D3(BJ)": -3.1, "r²SCAN-D4": 2.5, "LC-ωPBE-D3(BJ)": -9.2, "CCSD(T)": -3.0, "ωB97M-V in C-PCM": -5.7}}], "another_path": {"mechanism": "oxidation in several steps", "points": ["the reactants' complex", {"point": "saddle 5", "what": "Between the two ends of its descents, In2–O7 forms and H12 moves from O7 to O4.", "unstable_mode_per_cm": "773i", "that_mode_mostly_changes": ["O7–H12", "O4–H12"], "free_energy_at_25_C_kJ_per_mol": {"ωB97M-V": 38.1, "PBE0-D3(BJ)": 30.7, "r²SCAN-D4": 17.8, "LC-ωPBE-D3(BJ)": 41.0, "CCSD(T)": 46.5, "ωB97M-V in C-PCM": 30.6}, "energy_without_thermal_terms_by_ωB97M-V_kJ_per_mol": -21.6, "centre": "In2", "centre's_charge": 1.36, "centre's_neighbours": [{"atoms": "In2–P5", "group": "PH₂, which leaves", "length_ang": 2.493, "bond_order": 0.95, "charge": -0.23}, {"atoms": "In2–O1", "group": "OH", "length_ang": 2.098, "bond_order": 0.48, "charge": -0.91, "hydrogen_bonds_accepted": 2, "angle_from_the_leaving_atom": 139}, {"atoms": "In2–O3", "group": "OH₂", "length_ang": 2.309, "bond_order": 0.26, "charge": -0.74, "hydrogen_bonds_accepted": 0, "angle_from_the_leaving_atom": 104}, {"atoms": "In2–O4", "group": "OH₂", "length_ang": 2.221, "bond_order": 0.33, "charge": -0.83, "hydrogen_bonds_accepted": 0, "angle_from_the_leaving_atom": 124}, {"atoms": "In2–O7", "group": "O(O)", "length_ang": 2.501, "bond_order": 0.21, "charge": -0.56, "hydrogen_bonds_accepted": 1, "angle_from_the_leaving_atom": 105}], "other_changing_bonds": [{"atoms": "O4–H12", "length_ang": 1.15, "bond_order": 0.49}, {"atoms": "O7–H12", "length_ang": 1.295, "bond_order": 0.35}]}, {"point": "intermediate 4", "what": "an intermediate with the bond whole, and a new group other than water on the metal", "molecules": "InH₈PO₅ + H₂O", "free_energy_at_25_C_kJ_per_mol": {"ωB97M-V": 4.1, "PBE0-D3(BJ)": 4.1, "r²SCAN-D4": -7.7, "LC-ωPBE-D3(BJ)": 9.5, "CCSD(T)": 9.4, "ωB97M-V in C-PCM": -6.4}, "energy_without_thermal_terms_by_ωB97M-V_kJ_per_mol": -58.5, "centre": "In2", "centre's_charge": 1.33, "centre's_neighbours": [{"atoms": "In2–P5", "group": "PH₂, which leaves", "length_ang": 2.505, "bond_order": 0.91, "charge": -0.26}, {"atoms": "In2–O1", "group": "OH₂", "length_ang": 2.4, "bond_order": 0.22, "charge": -0.75, "hydrogen_bonds_accepted": 0, "angle_from_the_leaving_atom": 98}, {"atoms": "In2–O3", "group": "OH", "length_ang": 2.099, "bond_order": 0.5, "charge": -0.95, "hydrogen_bonds_accepted": 1, "angle_from_the_leaving_atom": 130}, {"atoms": "In2–O4", "group": "OH₂", "length_ang": 2.394, "bond_order": 0.21, "charge": -0.73, "hydrogen_bonds_accepted": 0, "angle_from_the_leaving_atom": 96}, {"atoms": "In2–O6", "group": "O(O)", "length_ang": 2.143, "bond_order": 0.47, "charge": -0.63, "hydrogen_bonds_accepted": 0, "angle_from_the_leaving_atom": 128}]}, {"point": "saddle 6", "what": "Between the two ends of its descents, H15 moves from O1 to O3, H16 moves from O3 to O8 and H18 moves from O8 to P5.", "unstable_mode_per_cm": "1149i", "that_mode_mostly_changes": ["O8–H18", "P5–H18"], "free_energy_at_25_C_kJ_per_mol": {"ωB97M-V": 101.2, "PBE0-D3(BJ)": 83.2, "r²SCAN-D4": 75.3, "LC-ωPBE-D3(BJ)": 86.1, "CCSD(T)": 105.6, "ωB97M-V in C-PCM": 97.0}, "energy_without_thermal_terms_by_ωB97M-V_kJ_per_mol": 57.4, "centre": "In2", "centre's_charge": 1.43, "centre's_neighbours": [{"atoms": "In2–P5", "group": "PH₃, which leaves", "length_ang": 2.533, "bond_order": 0.72, "charge": -0.06}, {"atoms": "In2–O1", "group": "OH", "length_ang": 2.097, "bond_order": 0.5, "charge": -0.95, "hydrogen_bonds_accepted": 1, "angle_from_the_leaving_atom": 105}, {"atoms": "In2–O4", "group": "OH", "length_ang": 2.068, "bond_order": 0.58, "charge": -1.0, "hydrogen_bonds_accepted": 0, "angle_from_the_leaving_atom": 124}, {"atoms": "In2–O6", "group": "O(O)", "length_ang": 2.129, "bond_order": 0.46, "charge": -0.63, "hydrogen_bonds_accepted": 0, "angle_from_the_leaving_atom": 109}], "other_changing_bonds": [{"atoms": "P5–H18", "length_ang": 1.657, "bond_order": 0.58}, {"atoms": "O8–H16", "length_ang": 1.023, "bond_order": 0.67}, {"atoms": "O8–H18", "length_ang": 1.287, "bond_order": 0.35}]}, {"point": "intermediate 5", "what": "an intermediate with the bond whole, and a new group other than water on the metal", "molecules": "InH₈PO₅ + H₂O", "free_energy_at_25_C_kJ_per_mol": {"ωB97M-V": 42.7, "PBE0-D3(BJ)": 45.3, "r²SCAN-D4": 28.4, "LC-ωPBE-D3(BJ)": 36.9, "CCSD(T)": 43.6, "ωB97M-V in C-PCM": 36.4}, "energy_without_thermal_terms_by_ωB97M-V_kJ_per_mol": -14.5, "centre": "In2", "centre's_charge": 1.47, "centre's_neighbours": [{"atoms": "In2–P5", "group": "PH₃, which leaves", "length_ang": 2.713, "bond_order": 0.48, "charge": 0.21}, {"atoms": "In2–O1", "group": "OH", "length_ang": 2.087, "bond_order": 0.51, "charge": -0.95, "hydrogen_bonds_accepted": 1, "angle_from_the_leaving_atom": 101}, {"atoms": "In2–O3", "group": "OH", "length_ang": 2.064, "bond_order": 0.59, "charge": -1.0, "hydrogen_bonds_accepted": 0, "angle_from_the_leaving_atom": 92}, {"atoms": "In2–O4", "group": "OH₂", "length_ang": 2.344, "bond_order": 0.24, "charge": -0.74, "hydrogen_bonds_accepted": 0, "angle_from_the_leaving_atom": 168}, {"atoms": "In2–O6", "group": "O(O)", "length_ang": 2.136, "bond_order": 0.48, "charge": -0.63, "hydrogen_bonds_accepted": 0, "angle_from_the_leaving_atom": 86}], "imaginary_modes_counted_as_real_per_cm": ["19i"]}, {"point": "saddle 7", "what": "Between the two ends of its descents, P5–O7 forms, In2–P5 breaks, O6–O7 breaks and H12 moves from O4 to O6.", "unstable_mode_per_cm": "578i", "that_mode_mostly_changes": ["O6–O7", "P5–O7"], "free_energy_at_25_C_kJ_per_mol": {"ωB97M-V": 134.3, "PBE0-D3(BJ)": 115.5, "r²SCAN-D4": 72.1, "LC-ωPBE-D3(BJ)": 150.0, "CCSD(T)": 112.0, "ωB97M-V in C-PCM": 123.3}, "energy_without_thermal_terms_by_ωB97M-V_kJ_per_mol": 77.4, "centre": "In2", "centre's_charge": 1.57, "centre's_neighbours": [{"atoms": "In2–P5", "group": "PH₃(O), which leaves", "length_ang": 3.002, "bond_order": 0.22, "charge": 0.4}, {"atoms": "In2–O1", "group": "OH", "length_ang": 2.067, "bond_order": 0.56, "charge": -0.94, "hydrogen_bonds_accepted": 1, "angle_from_the_leaving_atom": 107}, {"atoms": "In2–O3", "group": "OH", "length_ang": 2.044, "bond_order": 0.62, "charge": -0.98, "hydrogen_bonds_accepted": 0, "angle_from_the_leaving_atom": 105}, {"atoms": "In2–O4", "group": "OH₂", "length_ang": 2.238, "bond_order": 0.3, "charge": -0.77, "hydrogen_bonds_accepted": 0, "angle_from_the_leaving_atom": 130}, {"atoms": "In2–O7", "group": "O(O)(P)", "length_ang": 2.118, "bond_order": 0.44, "charge": -0.62, "hydrogen_bonds_accepted": 0, "angle_from_the_leaving_atom": 44}], "other_changing_bonds": [{"atoms": "P5–O7", "length_ang": 2.092, "bond_order": 0.4}, {"atoms": "O6–O7", "length_ang": 1.75, "bond_order": 0.67}]}, "the products' complex"], "barrier_at_25_C_kJ_per_mol": {"ωB97M-V": 134.5, "PBE0-D3(BJ)": 125.0, "r²SCAN-D4": 87.8, "LC-ωPBE-D3(BJ)": 150.0, "CCSD(T)": 112.0, "ωB97M-V in C-PCM": 132.5}}, "other_minima": [{"point": "intermediate 6", "what": "an intermediate with the bond whole, and a new group other than water on the metal", "molecules": "InH₈PO₅ + H₂O", "free_energy_at_25_C_kJ_per_mol": {"ωB97M-V": 5.5, "PBE0-D3(BJ)": 2.7, "r²SCAN-D4": -5.8, "LC-ωPBE-D3(BJ)": 8.6, "CCSD(T)": 10.7, "ωB97M-V in C-PCM": -6.6}, "energy_without_thermal_terms_by_ωB97M-V_kJ_per_mol": -57.5, "centre": "In2", "centre's_charge": 1.35, "centre's_neighbours": [{"atoms": "In2–P5", "group": "PH₂, which leaves", "length_ang": 2.501, "bond_order": 0.91, "charge": -0.27}, {"atoms": "In2–O1", "group": "OH", "length_ang": 2.099, "bond_order": 0.49, "charge": -0.95, "hydrogen_bonds_accepted": 1, "angle_from_the_leaving_atom": 129}, {"atoms": "In2–O3", "group": "OH", "length_ang": 2.093, "bond_order": 0.5, "charge": -0.95, "hydrogen_bonds_accepted": 1, "angle_from_the_leaving_atom": 130}, {"atoms": "In2–O4", "group": "OH₂", "length_ang": 2.373, "bond_order": 0.23, "charge": -0.72, "hydrogen_bonds_accepted": 0, "angle_from_the_leaving_atom": 98}, {"atoms": "In2–O7", "group": "OH(O)", "length_ang": 2.592, "bond_order": 0.17, "charge": -0.42, "hydrogen_bonds_accepted": 0, "angle_from_the_leaving_atom": 93}]}], "net_reaction": {"about": "That bond's reaction with the neutral reagent, between separate molecules in the continuum with no explicit water, each at 1 mol/L but for water, which is pure. The path's own products may differ from these, as by taking up water. Against eight measured equilibria, ωB97M-V's net reactions are 28 kJ/mol (109%) too favourable for the four in which HF replaces a borate's OH, and 6 (47%) off on average for the rest.", "smiles": "OO + [OH][In]([OH])(<-[OH2])[PH2] >> O + [OH][In]([OH])(<-[OH2])[O]P", "free_energy_at_25_C_kJ_per_mol": {"ωB97M-V": -296.6, "PBE0-D3(BJ)": -282.3, "r²SCAN-D4": -287.9, "LC-ωPBE-D3(BJ)": -300.1, "CCSD(T)": -305.8, "ωB97M-V in C-PCM": -290.0}, "energy_without_thermal_terms_by_ωB97M-V_kJ_per_mol": -312.1}, "other_saddles_or_held_points": {"about": "These are the structures' own B3LYP-D4 energies, with no thermal terms, above the reactants' complex. None is on the paths above.", "list": [{"between": ["the products' complex", "an intermediate with the bond whole, after the oxidant has split"], "is_a_saddle": true, "energy_kJ_per_mol": -247.1, "changing_bonds_ang": ["In–P 3.39"]}, {"between": ["the products' complex", "intermediate 2"], "is_a_saddle": true, "energy_kJ_per_mol": -234.5, "changing_bonds_ang": ["In–P 3.16"]}, {"between": ["the reactants' complex", "intermediate 6"], "is_a_saddle": false, "energy_kJ_per_mol": 21.0, "changing_bonds_ang": ["In–O 3.68"]}, {"between": ["intermediate 6", "intermediate 1"], "is_a_saddle": true, "energy_kJ_per_mol": 115.8, "changing_bonds_ang": ["In–O 4.63", "P–O 2.23", "O–O 1.76"]}, {"between": ["the products' complex", "intermediate 4"], "is_a_saddle": true, "energy_kJ_per_mol": 129.5, "changing_bonds_ang": ["In–P 2.69", "P–O 2.41", "O–O 1.83"]}]}, "starts_in_the_search": 13660, "series": ["In(OH)₂(H₂O) bound to an element of group V, in which what changes is the group that leaves", "M(OH)₂(H₂O)–PH₂, in which what changes is the element M", "In(OH)₂(H₂O)–PH₂ with each etchant"], "structures_ang": {"the separate cluster": ["O -0.096 2.036 -0.997", "In -0.152 0.070 -0.342", "O -2.199 -0.235 -0.430", "O -0.206 0.541 1.936", "P 1.709 -1.598 -0.503", "H 0.818 2.290 -1.194", "H -2.398 -1.174 -0.298", "H -0.864 1.218 2.169", "H 0.638 0.872 2.288", "H 0.824 -2.685 -0.745", "H 1.926 -1.335 -1.884"], "the reactants' complex": ["O -1.349 0.352 1.242", "In 0.469 -0.655 1.075", "O 0.190 -1.528 -1.000", "O 1.548 0.945 0.276", "P 1.246 -2.511 2.555", "O -0.245 0.663 -2.447", "O 0.817 1.591 -2.139", "O -2.242 1.491 -0.952", "H -2.002 -0.179 1.721", "H 0.012 -0.767 -1.627", "H -1.035 1.042 -1.946", "H 2.500 0.761 0.299", "H 1.111 -1.726 3.734", "H 2.618 -2.182 2.373", "H -0.564 -2.136 -1.084", "H 1.116 1.315 -1.204", "H -2.251 2.447 -0.794", "H -1.940 1.077 -0.083"], "saddle 1": ["O -1.353 2.599 0.699", "In -0.794 0.991 -0.477", "O -1.800 1.346 -2.257", "O -2.709 -0.192 0.429", "P 0.714 -0.958 0.118", "O 3.125 -3.127 2.495", "O 2.072 -2.127 1.527", "O 1.115 2.297 -1.211", "H -0.839 2.606 1.520", "H -1.525 0.698 -2.921", "H -3.521 0.337 0.367", "H -2.904 -1.008 -0.062", "H -0.087 -2.020 -0.362", "H 1.605 -0.905 -0.978", "H 2.657 -3.962 2.328", "H 1.784 -1.590 2.288", "H 0.846 3.154 -1.581", "H 1.615 1.862 -1.922"], "intermediate 1": ["O -2.152 0.131 -2.088", "In -0.445 0.448 -0.981", "O -0.608 2.360 -0.168", "O -0.924 -0.598 0.918", "P 1.859 -0.403 -1.654", "O -1.049 1.667 2.379", "O 2.514 -1.388 -0.690", "O 1.139 -2.161 1.473", "H -1.986 -0.551 -2.757", "H -1.321 2.847 -0.611", "H -0.177 -1.212 1.193", "H -1.007 0.104 1.619", "H 1.749 -0.932 -2.960", "H 2.673 0.728 -1.890", "H -1.934 1.921 2.684", "H -0.946 2.082 1.476", "H 0.928 -3.103 1.386", "H 1.688 -1.937 0.672"], "saddle 2": ["O -0.875 1.558 2.031", "In 0.216 0.492 0.646", "O -0.121 -1.559 1.525", "O -1.512 -2.897 -0.251", "P -0.442 0.203 -1.787", "O 1.481 2.763 -0.454", "O -1.225 -1.053 -2.162", "O 2.230 0.660 1.139", "H -1.718 1.832 1.639", "H 0.710 -2.033 1.693", "H -0.655 -2.133 0.887", "H -2.449 -2.954 -0.011", "H -1.122 1.383 -2.166", "H 0.745 0.332 -2.546", "H 2.327 0.786 2.096", "H -1.466 -2.238 -0.997", "H 2.102 2.222 0.086", "H 1.773 2.639 -1.370"], "intermediate 2": ["O -1.935 -0.796 -1.159", "In -0.268 0.064 -0.294", "O -0.917 2.327 -1.008", "O -0.711 0.481 1.702", "P 1.861 0.856 -1.439", "O 1.649 2.266 -1.995", "O 0.472 -2.068 0.291", "O -0.076 -1.794 2.895", "H -2.376 -0.151 -1.731", "H -1.619 2.293 -1.677", "H 0.278 -2.177 1.264", "H -0.233 1.271 1.999", "H 2.270 -0.064 -2.433", "H 2.965 0.783 -0.556", "H -0.094 2.577 -1.498", "H -0.024 -2.767 -0.164", "H -0.883 -2.218 3.225", "H -0.360 -0.885 2.579"], "saddle 3": ["O -1.405 2.654 0.407", "In -0.072 -0.739 -0.538", "O -1.205 -2.423 -0.094", "O 1.786 -2.255 0.132", "P 1.039 0.534 1.421", "O -1.636 0.666 -1.047", "O 0.420 1.923 1.809", "O 0.965 -0.742 -2.338", "H -1.123 3.402 -0.143", "H -2.143 -2.183 -0.132", "H -0.463 2.312 1.126", "H 2.411 -2.398 -0.598", "H 1.078 -0.264 2.584", "H 2.420 0.715 1.192", "H 0.529 -0.128 -2.947", "H 1.458 -3.141 0.359", "H -2.507 0.254 -0.939", "H -1.553 1.812 -0.254"], "intermediate 3": ["O -1.439 2.717 0.410", "In -0.147 -0.738 -0.605", "O -1.202 -2.452 -0.098", "O 1.778 -2.172 0.186", "P 1.045 0.480 1.364", "O -1.691 0.642 -1.102", "O 0.486 1.898 1.838", "O 0.988 -0.753 -2.343", "H -1.180 3.461 -0.155", "H -2.150 -2.254 -0.136", "H -0.292 2.267 1.255", "H 2.409 -2.352 -0.530", "H 1.094 -0.311 2.527", "H 2.418 0.666 1.113", "H 0.548 -0.198 -3.004", "H 1.476 -3.045 0.484", "H -2.556 0.219 -0.985", "H -1.586 1.925 -0.220"], "saddle 4": ["O 1.356 -1.299 1.482", "In -0.012 0.489 0.846", "O 0.558 1.776 2.375", "O 1.480 0.842 -0.583", "P -0.411 -1.529 -1.671", "O 0.975 -0.960 -2.350", "O -1.687 -0.485 1.559", "O -1.376 1.975 -0.352", "H 2.157 -1.376 0.937", "H -0.069 1.704 3.110", "H -1.985 -1.106 0.877", "H 1.370 1.732 -0.952", "H -1.298 -1.526 -2.781", "H -0.185 -2.931 -1.704", "H 1.290 -0.204 -1.743", "H 0.909 -2.159 1.404", "H -2.152 2.265 0.155", "H -0.917 2.793 -0.611"], "the products' complex": ["O -0.711 0.364 -2.401", "In -0.839 0.107 -0.365", "O -1.247 -2.139 -0.870", "O -2.495 0.135 0.852", "P 1.782 -1.694 0.894", "O -0.505 2.337 0.076", "O 0.997 -0.308 0.580", "O 1.961 2.120 1.071", "H -0.456 1.280 -2.589", "H -1.126 -2.725 -0.103", "H 0.408 2.444 0.468", "H -2.948 -0.720 0.794", "H 1.762 -2.369 -0.369", "H 0.746 -2.537 1.409", "H -0.634 -2.479 -1.543", "H 2.660 2.349 0.440", "H 1.769 1.154 0.917", "H -1.127 2.679 0.738"], "saddle 5": ["O -1.419 -0.533 0.081", "In 0.554 -0.208 -0.553", "O 0.237 2.071 -0.358", "O 1.415 -0.192 1.494", "P 1.921 -0.455 -2.623", "O -0.432 -2.737 1.259", "O 0.856 -2.358 0.688", "O -1.901 1.839 1.228", "H -1.993 -0.722 -0.678", "H 0.993 2.528 0.045", "H 2.366 0.002 1.519", "H 1.263 -1.323 1.351", "H 1.246 -1.646 -3.009", "H 1.059 0.397 -3.369", "H -1.019 -2.019 0.899", "H -0.533 2.193 0.266", "H -2.723 2.244 0.913", "H -1.892 0.917 0.846"], "intermediate 4": ["O 1.435 0.074 1.838", "In 0.290 0.808 -0.140", "O -1.483 -0.146 0.457", "O -0.527 0.844 -2.389", "P 0.938 3.226 -0.039", "O 1.401 -0.822 -0.977", "O 1.679 -1.847 0.024", "O -0.848 -2.717 0.359", "H 1.672 -0.808 1.453", "H -1.730 0.129 1.353", "H 0.826 -0.115 2.571", "H -1.235 1.498 -2.514", "H 0.395 3.389 1.266", "H -0.250 3.654 -0.695", "H -1.275 -3.094 -0.425", "H -0.915 -0.005 -2.659", "H 0.796 -2.303 0.112", "H -1.168 -1.764 0.404"], "saddle 6": ["O -0.710 0.374 1.754", "In -1.675 -0.118 -0.041", "O 1.883 0.024 1.641", "O -3.636 0.511 0.147", "P -0.092 0.647 -1.864", "O -1.778 -2.245 -0.040", "O -0.410 -2.729 -0.226", "O 2.619 0.731 -0.740", "H -0.095 -2.841 0.688", "H 2.275 0.550 2.354", "H -4.068 0.478 -0.721", "H 2.942 1.649 -0.730", "H -0.580 1.865 -2.375", "H -0.279 -0.207 -2.968", "H 0.882 0.156 1.721", "H 2.378 0.494 0.226", "H -1.130 -0.076 2.503", "H 1.474 0.737 -1.329"], "intermediate 5": ["O 1.493 0.938 0.417", "In 0.366 -0.639 -0.355", "O 1.215 -2.363 -1.109", "O 0.349 -1.505 1.823", "P -0.189 0.293 -2.842", "O -1.684 -0.240 0.096", "O -1.886 -0.090 1.535", "O -0.447 2.190 1.779", "H 0.341 1.798 1.301", "H 1.449 -2.954 -0.376", "H 0.271 -2.473 1.831", "H -0.544 -1.157 2.074", "H -0.481 1.666 -2.944", "H -1.297 -0.272 -3.503", "H -0.138 2.369 2.680", "H 1.837 1.490 -0.301", "H 0.813 0.152 -3.821", "H -1.469 0.798 1.716"], "saddle 7": ["O -0.704 0.559 2.014", "In 0.162 -0.610 0.546", "O 0.960 -2.345 1.275", "O 1.911 0.728 0.148", "P -2.045 -1.490 -1.288", "O 0.815 0.787 -2.236", "O -0.349 -0.281 -1.483", "O 0.973 2.666 1.796", "H -1.629 0.750 1.790", "H 1.213 -2.915 0.532", "H 1.752 1.556 0.677", "H 1.691 0.934 -0.811", "H -2.983 -0.584 -1.810", "H -2.931 -2.335 -0.564", "H 1.231 0.126 -2.814", "H 0.282 1.977 1.997", "H 1.454 2.801 2.626", "H -1.805 -2.324 -2.394"], "intermediate 6": ["O -1.934 0.397 0.572", "In -0.189 0.368 -0.593", "O 1.219 0.702 0.919", "O -0.503 2.685 -1.001", "P 0.124 -0.344 -2.971", "O -1.673 -2.143 0.958", "O -0.403 -2.066 0.271", "O 1.409 -1.617 2.148", "H -2.702 0.629 0.028", "H 2.061 0.988 0.535", "H -0.565 3.208 -0.184", "H 0.228 3.082 -1.503", "H 1.199 -1.217 -2.645", "H 0.975 0.756 -3.272", "H -1.960 -1.171 0.899", "H 0.259 -2.038 1.028", "H 1.041 -1.537 3.040", "H 1.414 -0.682 1.771"]}, "run_times": ["search by a learned potential (OrbMol-v2) plus a model of solvation, 6 runs (7 to 18 atoms): 68 to 1,309 s each on 16 vCPUs (AMD EPYC, Intel Xeon).", "convergence of saddles, with the descents to their ends, by B3LYP-D4 in C-PCM water, in PySCF, 16 runs (18 atoms): 35 to 1,562 s each on 8 vCPUs (AMD EPYC, Intel Xeon).", "relaxation of the lowest candidates by B3LYP-D4 in C-PCM water, in PySCF, 12 runs (18 atoms): 74 to 483 s each on 8 vCPUs (AMD EPYC, Intel Xeon).", "search by a learned potential (OrbMol-v2) plus a model of solvation, 2 runs (18 atoms): 331 to 416 s each on 32 vCPUs (AMD EPYC, Intel Xeon).", "vibrations by B3LYP-D4 in C-PCM water, in PySCF, 22 runs (18 atoms): 244 to 381 s each on 16 vCPUs (AMD EPYC, Intel Xeon).", "def2-TZVPD single points in PySCF, in four functionals in SMD water, and in ωB97M-V also in C-PCM and a vacuum, 32 runs (3 to 18 atoms): 18 to 539 s each on 4 vCPUs (AMD EPYC, Intel Xeon).", "relaxation of the lowest candidates by B3LYP-D4 in C-PCM water, in PySCF, 5 runs (3 to 12 atoms): 17 to 173 s each on 4 vCPUs (AMD EPYC).", "vibrations by B3LYP-D4 in C-PCM water, in PySCF, 5 runs (3 to 12 atoms): 7 to 269 s each on 4 vCPUs (AMD EPYC).", "search by a learned potential (OrbMol-v2) plus a model of solvation, 3 runs (3 to 7 atoms): 10 to 306 s each on 4 vCPUs (AMD EPYC)."]}